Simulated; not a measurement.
{"step": "CH3OH* → CH2OH* + H*", "covered_by": "O*, 12 in the cell, or 11.8 a nm²", "face": "Ru(0001)", "about": "Part of a network of reactions for the thermal atomic layer deposition of Ru on itself. The slab was cut from the crystal at rev-vdW-DF2's lattice (a = 2.711, c = 4.276 Å), and is 6.4 Å thick, with its lowest 50% of atoms held. In rev-vdW-DF2's tests of this slab with Cl, CO and an adatom, a finer k-mesh than the energies' moved an energy of adsorption by up to 0.01 eV (0.5%), a wider cell (where the site was the same) by 0.01 eV (0.6%), and more held layers by 0.07 eV (3.3%), where the percentages are of those energies' mean size.", "method": "Plane-wave PAW DFT in our DFT code. rev-vdW-DF2 made the structures and vibrations, from starts that learned potentials proposed, and r²SCAN+rVV10, optB88-vdW and RPBE are single points on those structures. optB88-vdW is close kin to rev-vdW-DF2, so their agreement shows little. RPBE has no dispersion, so it binds large fragments too weakly, to the slab and to each other. A star marks what is adsorbed. Energies are electronic, with no zero-point energy unless they say so. PET-MAD ran with D3 dispersion. The slab is Ru64, with its lowest 32 atoms held, in a cell of 1.02 nm² by 25 Å, with a dipole correction. Its k-mesh is 2×2 shifted for structures and 3×3 shifted for energies, which are extrapolated from a Gaussian smearing of 0.2 eV. Each energy had a search for lower electronic states. rev-vdW-DF2's also tested for a magnet, and the other methods have spin only where it found one. In a bond or a structure the slab's atoms are marked (s) and the layer's (l), and z is from the slab's highest atom under the layer alone. Atoms count as bonded within 1.22 times the sum of their covalent radii plus 0.1 Å, and hollows of different stacking aren't told apart. Wavenumbers are with the slab held still, so by the reduced mass the stretch of a bond to one of its atoms is too low, by up to about half where that atom is much the lighter. The layer is held still too, so the stretch of a heavy atom's bond to one of its light atoms can be several times too low. The layer's copies are spectators, and whatever the equation names is added to them. Every structure has that same count, which stay whole on the slab but are arranged anew, and its energy is taken against the layer alone, as its own search arranged it, which needn't be the lowest way. What is added can squeeze the spectators into the rest of a small cell, which can cost more than on a wide face at this coverage. Only a metal atom that is added, bare or in a complex, may bond to spectators, and not if one of its ligands is their like. Any other bond to one counts as another species, and so as another step. Whether such a layer would form, or last at a process's temperature, isn't tested here. Each reactant and product is at its lowest found, in a cell of its own with the whole layer.", "the_layer_alone_in_rev-vdW-DF2": {"copies_by_their_bonds": {"O to 3 Ru": 12}}, "search": "The learned potential PET-MAD began 18 scans and 40 guesses with the bonds half made, tried tops in 112 further arrangements of the spectators, and refined the lowest. DFT tried 3 of its lowest paths, and a lower one may exist. Moves between sites, of the spectators too, are taken to be faster than the step.", "known_errors": ["Against 15 barriers of small molecules on Ru, Rh, Ir and NiAl, derived from measurements (three are those of functionals that match molecular beams, one of them RPBE), the mean absolute error was 0.41 eV (46% of the mean size) in rev-vdW-DF2, 0.50 (55%) in r²SCAN+rVV10, 0.35 (39%) in optB88-vdW and 0.16 (18%) in RPBE. On average rev-vdW-DF2 put the 7 from the gas 0.56 eV (77%) too low, the 5 splittings on the surface 0.29 eV (31%) too low and the 3 recombinations 0.28 eV (22%) too high. In rev-vdW-DF2, 29 differences between them of over 0.2 eV (0.87 on average) were 58% off, and 86% had the right sign. So rev-vdW-DF2 missed our pass mark (0.2 eV and 25%, with differences under 50% off and 85% right in sign). RPBE met it. Trends between faces are barely tested. No measured case had a halogen, a precursor or a large ligand, or was on Mo or a silicide.", "That check is of clean faces. Among spectators only two values were checked, water's binding among O on Ru and CO's barrier to burning among O on Rh (with 0.44 of a layer, against the measured 0.5), and the mean absolute error was 0.18 eV (20% of the mean size) in rev-vdW-DF2, 0.33 (37%) in r²SCAN+rVV10, 0.18 (21%) in optB88-vdW and 0.27 (30%) in RPBE. These are too few for a pass.", "A lower arrangement may exist. A fragment that is no step's reactant has seldom had such a start.", "Of 161 random states and tops on covered faces, a search twice as long from another seed found one lower by over 0.1 eV for 29 (18%), by 1.12 eV at most, and only a higher one for 25. It found one for 1 of the 2 that had none.", "In 14 random cases with no spin in the narrower cells, VASP's r²SCAN+rVV10 gave the saddles' heights over their two ends within 0.008 eV of this program's on average (1.0% of their mean size), and 0.04 eV at worst."], "outcome": "The top is a saddle that was converged on DFT's forces, with a negative curvature along its mode. DFT relaxations from its two sides gave the structures before and after it. Those could stop at 0.05 eV/Å, so either may be a shelf and no true minimum.", "top_above_the_reactants_eV": {"covered": {"rev-vdW-DF2": 1.26, "r²SCAN+rVV10": 1.36, "optB88-vdW": 1.37, "RPBE": 1.35, "range": "0.11 eV, 8% of their mean size (0.11 eV without RPBE)"}, "clean": {"rev-vdW-DF2": 0.66, "r²SCAN+rVV10": 0.64, "optB88-vdW": 0.77, "RPBE": 0.88}}, "top_above_the_free_molecule_eV": {"covered": {"rev-vdW-DF2": 0.53, "r²SCAN+rVV10": 0.4, "optB88-vdW": 0.56, "RPBE": 1.37, "range": "0.97 eV, 136% of their mean size (0.16 eV without RPBE)", "signs": "agree"}, "clean": {"rev-vdW-DF2": -0.1, "r²SCAN+rVV10": -0.27, "optB88-vdW": -0.01, "RPBE": 0.76}}, "top_above_the_products_eV": {"covered": {"rev-vdW-DF2": 0.6, "r²SCAN+rVV10": 0.63, "optB88-vdW": 0.61, "RPBE": 0.57, "range": "0.06 eV, 10% of their mean size (0.03 eV without RPBE)"}, "clean": {"rev-vdW-DF2": 0.91, "r²SCAN+rVV10": 0.99, "optB88-vdW": 0.87, "RPBE": 0.81}}, "reaction_energy_eV": {"covered": {"rev-vdW-DF2": 0.65, "r²SCAN+rVV10": 0.73, "optB88-vdW": 0.76, "RPBE": 0.78, "range": "0.13 eV, 18% of their mean size (0.11 eV without RPBE)", "signs": "agree"}, "clean": {"rev-vdW-DF2": -0.25, "r²SCAN+rVV10": -0.35, "optB88-vdW": -0.1, "RPBE": 0.07}}, "rise_of_the_top_from_the_clean_face_eV": {"rev-vdW-DF2": 0.64, "r²SCAN+rVV10": 0.67, "optB88-vdW": 0.57, "RPBE": 0.61, "range": "0.10 eV, 16% of their mean size (0.10 eV without RPBE)", "signs": "agree"}, "rates": {"about": "By transition-state theory, at kT/h over the highest in free energy of the top and the two sides, with no tunnelling, diffusion or count of equivalent paths. Where two fragments meet, a constant is per site, and is to be multiplied by both coverages. The adsorbate's atoms vibrate harmonically on a rigid slab, with imaginary modes and those under 50 cm⁻¹ raised to that, which understates the entropy of what is loosely bound. They leave out the layer's own vibrations and the entropy of its arrangements.", "°C": [200, 300, 400], "forward": {"rev-vdW-DF2_zero_point_change_to_the_top_eV": -0.17, "rev-vdW-DF2_prefactor_over_the_top_at_300_°C_per_s": "5.2e+12", "log10_rate_constant_per_s": {"rev-vdW-DF2": [1.1, 3.2, 4.6], "r²SCAN+rVV10": [0.0, 2.3, 3.9], "optB88-vdW": [0.0, 2.2, 3.8], "RPBE": [0.1, 2.4, 4.0], "range": [1.1, 1.0, 0.8], "range_without_RPBE": [1.1, 1.0, 0.8]}}, "backward": {"rev-vdW-DF2_zero_point_change_to_the_top_eV": -0.03, "rev-vdW-DF2_prefactor_over_the_top_at_300_°C_per_s": "2.0e+13", "log10_rate_constant_per_s": {"rev-vdW-DF2": [7.1, 8.2, 9.0], "r²SCAN+rVV10": [6.8, 8.0, 8.8], "optB88-vdW": [7.1, 8.2, 9.0], "RPBE": [7.4, 8.5, 9.3], "range": [0.6, 0.5, 0.5], "range_without_RPBE": [0.3, 0.2, 0.2]}}, "from_the_gas": {"about": "Of an ideal gas that is trapped at every collision, and then either leaves or takes this step, on 15 sites a nm². It assumes a free way to where the path begins, which may be a ready hole in the layer, so the real chance may be orders of magnitude lower.", "collisions_per_site_and_s_at_10_Pa": [14000.0, 13000.0, 12000.0], "log10_chance_per_collision_if_the_way_in_is_free": {"rev-vdW-DF2": [-8.5, -7.6, -6.9], "r²SCAN+rVV10": [-7.0, -6.4, -5.8], "optB88-vdW": [-8.8, -7.8, -7.0], "RPBE": [-17.4, -14.9, -13.1], "range": [10.4, 8.5, 7.3], "range_without_RPBE": [1.8, 1.4, 1.2]}}}, "in_rev-vdW-DF2": {"apart": {"CH3OH*": "O to 1 Ru", "CH2OH*": "C to 1 Ru", "H*": "H to 3 Ru"}, "along_the_path": {"before": {"eV_against_the_top_on_the_structures_mesh": -0.68, "parting_C1–H2_Å": 1.18, "bonded": "H to 1 Ru"}, "top": {"eV_against_the_top_on_the_structures_mesh": 0.0, "parting_C1–H2_Å": 1.74, "bonded": "C to 1 Ru; H to 1 Ru"}, "after": {"eV_against_the_top_on_the_structures_mesh": -0.15, "parting_C1–H2_Å": 2.24, "bonded": "C to 1 Ru; H to 3 Ru"}}, "at_the_top": {"bonds_to_the_slab_Å": {"C1–Ru(s)": [2.47], "H2–Ru(s)": [1.7]}, "own_bonds_Å": {"C1–H3": 1.1, "C1–H4": 1.1, "C1–O5": 1.35, "O5–H6": 0.98}, "bader_charge_e": 0.11, "bader_charges_e": {"C1": 0.49, "H2": -0.08, "H3": 0.08, "H4": 0.08, "O5": -1.06, "H6": 0.59}, "work_function_eV": {"the_layer_alone": 6.48, "with_it": 6.03}, "wavenumbers_cm-1": "738i 62 103 131 180 314 528 619 761 1044 1129 1192 1367 1422 1678 2975 3059 3458", "to_the_nearest_spectators_Å": ["H6–O(l) 1.98", "H2–O(l) 2.57", "H6–O(l) 2.76"], "structure_Å": "C1 0.00 0.00 2.39; H2 0.87 0.85 1.15; H3 0.82 0.53 2.89; H4 0.15 -1.09 2.37; O5 -1.19 0.44 2.87; H6 -1.90 -0.19 2.62; Ru(s) -0.07 0.11 -0.07; O(l) -2.66 -1.37 1.22; O(l) -0.09 3.24 1.19; O(l) -4.03 0.89 1.22"}}, "run_times": ["a search for a fragment's layers with the learned potential PET-MAD (82 atoms): 707 s on 16 vCPUs (AMD EPYC).", "anneals by molecular dynamics, and relaxations with a learned potential, and not DFT (76 atoms): 113 s on one shared H100.", "relaxations with a learned potential, and not DFT (76 atoms): 1 s on one shared H100.", "rev-vdW-DF2 relaxation of a slab in our DFT code, 4 runs (76 atoms): 34 to 38 s each on 16 vCPUs (AMD EPYC).", "rev-vdW-DF2 single point on a slab in our DFT code, with a search for lower electronic states, 4 runs (76 to 82 atoms): 18 to 310 s each on 16 vCPUs (AMD EPYC).", "a search for a fragment's poses with the learned potential PET-MAD (70 atoms): 134 s on 16 vCPUs (AMD EPYC).", "a search for a step's saddles with the learned potential PET-MAD, 2 runs (70 to 82 atoms): 579 to 1,669 s each on 16 vCPUs (AMD EPYC).", "a search for a fragment's poses among spectators with the learned potential PET-MAD (82 atoms): 237 s on 16 vCPUs (AMD EPYC).", "rev-vdW-DF2 search for a saddle and its ends in our DFT code, with the learned potential PET-MAD choosing the steps (82 atoms): 1,011 s on 16 vCPUs (Intel Xeon).", "r²SCAN+rVV10 single point on a slab in our DFT code, with a search for lower electronic states, 2 runs (76 to 82 atoms): 155 to 698 s each on 16 vCPUs (AMD EPYC, Intel Xeon).", "optB88-vdW single point on a slab in our DFT code, with a search for lower electronic states, 2 runs (76 to 82 atoms): 57 to 75 s each on 16 vCPUs (AMD EPYC).", "RPBE single point on a slab in our DFT code, with a search for lower electronic states, 2 runs (76 to 82 atoms): 37 to 59 s each on 16 vCPUs (AMD EPYC).", "rev-vdW-DF2 force constants of an adsorbate by finite differences in our DFT code (82 atoms): 607 s on 16 vCPUs (AMD EPYC)."]}